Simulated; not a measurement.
{"formula": "Ti5Fe4Cu", "space_group": "P4/mmm", "property": "magnetic ordering temperature, exchange couplings and magnons", "method": {"name": "r²SCAN linear response, with a classical Monte Carlo", "program": "The DFT code and UppASD 6.0.2"}, "notes": ["The spins are turned slightly, with all the electrons free to relax, and the energy is mapped on E = −Σ J e·e over pairs of unit vectors, so a positive J favours parallel spins.", "The Curie–Weiss temperature is much rougher than an ordering temperature, and can have the wrong sign where couplings compete.", "A coupling's neighbours are the number of such pairs that an atom of its first site has, on average.", "An element's sites are numbered as they come in the structure.", "The remaining notes are on the crystal's structure and ground state.", "r²SCAN puts the magnetic metals Cr, Fe and Co too low in energy beside many of their compounds, so one that has been made can seem unstable, most of all where that element is among its competing phases.", "r²SCAN can give a metal moments that are too large, or that the real one lacks, and can choose the wrong order."], "caution": "Some of these results are doubtful; see the notes after them.", "values": {"curie_temperature_K": 472, "mean_field_temperature_K": 668, "curie_weiss_temperature_K": 637, "model_keeps_the_order": true, "magnon_bandwidth_meV": 444, "mean_spins_by_hirshfeld_partitioning_μB": {"Fe1": 0.87, "Fe2": 1.25}, "chief_couplings": [{"pair": "Fe1–Fe1", "distance_Å": 2.97, "neighbours": 1, "J_meV": 14.9}, {"pair": "Fe1–Fe1", "distance_Å": 2.97, "neighbours": 4, "J_meV": 9.9}, {"pair": "Fe2–Fe2", "distance_Å": 2.97, "neighbours": 4, "J_meV": 26.6}, {"pair": "Fe2–Fe2", "distance_Å": 4.21, "neighbours": 4, "J_meV": 4.4}, {"pair": "Fe2–Fe2", "distance_Å": 5.95, "neighbours": 4, "J_meV": 7.0}, {"pair": "Fe2–Fe2", "distance_Å": 6.1, "neighbours": 1, "J_meV": 3.5}, {"pair": "Fe1–Fe2", "distance_Å": 2.99, "neighbours": 1, "J_meV": 20.9}, {"pair": "Fe1–Fe2", "distance_Å": 4.22, "neighbours": 4, "J_meV": 1.4}, {"pair": "Fe1–Fe2", "distance_Å": 5.96, "neighbours": 1, "J_meV": 5.7}]}, "structure": {"cell": {"a": 2.975, "c": 15.047}, "sites": [["Ti", "1a", 0, 0, 0], ["Ti", "2g", 0, 0, 0.1959], ["Ti", "2g", 0, 0, 0.3916], ["Fe", "2h", 0.5, 0.5, 0.0984], ["Fe", "2h", 0.5, 0.5, 0.2974], ["Cu", "1d", 0.5, 0.5, 0.5]], "relaxed_in": "r²SCAN", "starting_structure": "a calculated one from the Alexandria database"}, "ground_state": {"method": "r²SCAN", "program": "dft", "energy_above_hull_meV_per_atom": 24, "magnetic_order": "ferrimagnetic", "kind_of_order_is_decided_in_this_method": false}, "notes_on_the_results": {"notes": ["In this calculation it is a metal. The moments on Ti1 (0.73 μB), Ti2 (0.78 μB), Ti3 (0.70 μB) and Cu (0.13 μB) count as induced, and not as spins. Induced moments are by Hirshfeld's partitioning. The spins of Fe1 and Fe2 are given the atoms' own moments, by Hirshfeld's partitioning, since the DFT code's figure for the moment that turns with each is much smaller, or of the other sign. The magnons depend on that choice, and are rough.", "All of one atom's couplings add up to: Fe1 +109, Fe2 +195 meV. The model fades them out between 12 and 24 Å, and each sum is of the faded ones, though the chief couplings are given whole.", "In the model this order is stable against every small turn, so no spiral, canting or other order lies lower.", "Pairs with the small moments of Fe1 carry 50% of the couplings. Such moments change their size as they turn, which the model leaves out, so the temperatures are rough.", "The magnons are from linear spin-wave theory without anisotropy, and the stiffness D of ħω = Dq² is 5400 meV Å², the geometric mean of three principal values that run from 3200 to 7000. That is an exchange stiffness A of 7.0 pJ/m. The stiffness is for the crystal's own net moment, which is 0.10 times the sum of the model's spins. With the two so far apart, neither stiffness is given as a value. The higher magnons would be broadened by the electrons' spin flips.", "The response is on a k-mesh of 648 points, with a smearing of 0.1 eV.", "A metal's distant couplings converge slowly. In our test on 142 metals of up to 16 atoms, by the force theorem, a k-mesh 1.5 times as fine, with the couplings faded out by 36 Å, changed the mean-field temperature by a median 1%. It changed those stiffnesses and magnon speeds that we would give as values by a median 3%, and one in ten by over 14%, and it reversed the order's stability against small turns in 9 of the metals.", "The remaining notes are on the crystal's structure and ground state.", "The magnetic order is undecided, since the lowest states are too close to rank with confidence."]}, "run_times": {"this_property": ["r²SCAN single point (10 atoms, 128 k-points, spin-polarised, light settings): 14 s on 4 vCPUs (AMD EPYC).", "r²SCAN single point with exchange couplings (10 atoms, 648 k-points, spin-polarised): 14 min on 8 vCPUs (Intel Xeon).", "UppASD, classical Heisenberg Monte Carlo temperature scan with the model's ground state and spin waves (4 spins and 3,439 couplings per cell, supercells of some thousands of spins): 12 min on 4 vCPUs (AMD EPYC).", "Together these used 2.7 vCPU-hours."]}}